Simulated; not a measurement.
{"material": "amorphous SiO₂/largely crystalline HfO₂ with an oxide layer of 75% Ge and 25% Pr", "family": "dipole layers between amorphous silica and largely crystalline hafnia", "design": {"dopant": "Ge", "codopant": "Pr", "share": 25}, "added_cations_1e14_per_cm2": {"Ge": 5.44, "Pr": 1.81}, "method": "Learned potentials made this structure. NEP89 quenched the two films, and PET-MAD relaxed them, and then, with every mass set to 25 u, melted the middle of the stack at 5000 K, held it at 3200 K for 4.5 ps, cooled it to 1400 K in 9 ps and then to 100 K, and relaxed it. r²SCAN in our DFT code at 500 eV (PAW, Γ point, dipole correction) then relaxed it for up to 12 steps, towards 0.12 eV/Å. Atoms tagged 0 stayed where the potentials put them, and those tagged 2 moved as one body. The undoped stacks' and crystalline oxides' values were calculated beforehand in our DFT code, with the same PAW files. A threshold shift is the vacuum step of a blank, which is the same stack with a layer of HfO₂, less this stack's. The learned potential is poor for open 4f shells, so it melted La in place of Pr, and only the DFT relaxation tells the two apart. There Pr is trivalent, with its 4f electrons held in the core, so their levels are left out of the gap.", "check_against_measurements": "This method missed its check: for six elements, differences between mean shifts were 0.32 V off, where 0.25 was allowed and predicting no change gives 0.44. That supports a large change's direction, and not its size. The other quantities are unchecked. No measured shift was compared for Ge. No measured shift was compared for Pr.", "limits": "There is no silicon channel, gate metal or fixed charge, and the layer was put at the interface by hand. The potentials have no explicit long-range electrostatics. PET-MAD's energies favour large dipoles more than r²SCAN's do, so it probably exaggerates differences between layers. The slab's free faces can set its gap. The melt's height is fixed by an assumed volume for each oxide, which the added thickness mostly repeats.", "note": "This is one small glass. Its step scatters from glass to glass by 0.6 to 1.2 V, depending on the layer, so only the mean of many is a prediction. A state's shares are as our DFT code divides it among the atoms, and another division would give other shares.", "caution": "Some of these results are doubtful; see the notes after them.", "zero_of_the_shifts": "The blank only adds HfO₂ to HfO₂, which should shift nothing, yet its vacuum step lies 0.26 ± 0.05 V from that of the stack with no layer, for an unknown cause. So the zero of these shifts is unsure by about that much, and those from the blank were mostly more negative than the measured ones. This layer's mean shift is negative from the blank and positive from the stack with no layer, so the calculation doesn't show which way it moves a threshold.", "threshold_shift_of_all_cells_V": {"mean": -0.194, "standard_error": 0.071, "cells": 126, "mean_from_the_stack_with_no_layer": 0.079}, "r2SCAN": {"vacuum_step_hafnia_less_silica_eV": -1.213, "slab_gap_eV": 3.742, "highest_filled_state_shares": {"O": 0.92, "Si": 0.0, "Hf": 0.05, "Ge": 0.0, "Pr": 0.02}, "lowest_empty_state_shares": {"O": 0.6, "Si": 0.02, "Hf": 0.07, "Ge": 0.3, "Pr": 0.02}, "threshold_shift_V": -0.336, "largest_force_left_eV_per_angstrom": 0.609, "dopants": {"Ge": {"effective_coordination_number": 3.95, "oxygen_bond_angstrom": 1.759, "share_of_its_oxygens_on_Si": 0.24, "share_of_its_oxygens_on_Hf": 0.62}, "Pr": {"effective_coordination_number": 6.06, "oxygen_bond_angstrom": 2.443, "share_of_its_oxygens_on_Si": 0.15, "share_of_its_oxygens_on_Hf": 0.69}}, "Si_O_Si_bridges": 45, "oxygens_on_one_Si": 6, "O_O_bonds": 0}, "structure_from_the_learned_potentials": {"cell_angstrom": [10.5, 10.5, 29.0], "elements": "O O Si O O O O O O O Si O O O Si Si O O Si Si O O Si Si O O Si O Si Si O Si Si Si Si Si O Si Si O Si O Si O O O O O Si O O O O O O Si O O O O O O O Si O O Si O O O O O Hf O O Hf O O O O O Hf Hf Hf O Hf O O O O Hf O O O Hf O O Hf Hf O O O O O O O Hf O O O Hf Hf Hf O O O O O O O O Hf O O O Hf Hf Hf O Hf O Hf O O Hf O O O O Hf Hf Hf O O O O O O Ge Ge O O O O Ge O O O Pr O O O Ge O Ge Ge Pr", "tags": "01011101001011010000100101111100011100000000010100001111011111011111100021121221221111222221221111221121121221112112212122112112122221121122122111111111111111111111111", "positions_angstrom": [[8.918, 8.432, 8.318], [2.819, 0.679, 12.041], [9.775, 1.052, 7.084], [7.245, 10.443, 10.724], [7.131, 7.963, 10.624], [5.042, 1.259, 10.902], [4.837, 8.443, 7.916], [0.688, 8.661, 12.751], [6.283, 1.078, 8.532], [0.777, 1.049, 6.497], [6.677, 9.222, 11.632], [5.702, 6.305, 5.487], [0.533, 2.072, 11.168], [4.863, 6.756, 9.915], [7.134, 6.383, 6.36], [1.71, 1.892, 12.312], [3.78, 4.45, 5.233], [2.109, 9.531, 5.372], [1.842, 8.138, 6.213], [5.511, 2.351, 7.886], [9.655, 0.273, 12.644], [2.535, 3.349, 7.186], [4.111, 5.93, 5.883], [7.854, 4.0, 10.335], [6.579, 3.515, 7.663], [0.981, 5.427, 11.456], [0.627, 1.141, 9.82], [6.456, 4.838, 10.55], [10.41, 9.657, 11.756], [8.633, 7.926, 9.862], [4.159, 5.885, 7.507], [8.142, 3.76, 7.385], [2.794, 3.078, 8.755], [10.471, 7.516, 13.694], [2.364, 4.603, 11.27], [9.877, 5.716, 11.423], [8.94, 2.442, 6.785], [2.239, 0.499, 6.07], [9.228, 8.556, 6.727], [8.087, 7.658, 5.958], [5.133, 6.892, 8.35], [8.111, 5.044, 6.36], [3.501, 2.99, 5.922], [4.367, 2.756, 8.955], [4.866, 2.257, 6.412], [8.946, 4.386, 11.465], [2.849, 6.98, 5.564], [5.831, 6.41, 12.551], [3.508, 9.333, 8.245], [3.264, 0.193, 7.351], [6.653, 6.576, 7.902], [2.259, 8.384, 7.782], [9.338, 8.878, 10.908], [9.528, 6.594, 12.729], [3.095, 8.233, 15.413], [4.037, 0.012, 11.164], [0.204, 7.961, 6.27], [2.344, 4.285, 9.681], [7.399, 2.474, 10.499], [3.801, 5.267, 11.602], [5.037, 9.357, 11.805], [1.007, 1.72, 13.77], [8.663, 4.085, 8.896], [6.485, 1.219, 10.165], [3.512, 9.816, 9.786], [9.359, 6.485, 10.067], [5.273, 5.783, 11.142], [1.944, 1.742, 9.112], [1.212, 6.54, 14.084], [9.102, 10.183, 6.475], [2.8, 1.732, 5.139], [9.939, 0.973, 8.704], [10.489, 7.837, 23.434], [1.809, 10.284, 20.227], [8.659, 10.265, 20.243], [6.989, 2.589, 23.436], [5.38, 2.432, 19.787], [1.742, 3.882, 23.808], [3.489, 1.114, 22.047], [5.282, 7.663, 20.108], [10.488, 9.088, 21.85], [3.489, 2.588, 23.434], [6.977, 8.766, 19.726], [1.622, 6.201, 18.556], [3.466, 1.816, 18.354], [4.23, 3.923, 16.083], [8.739, 1.443, 23.861], [3.489, 6.365, 22.049], [6.99, 6.364, 22.048], [8.738, 9.132, 23.808], [8.74, 5.252, 22.336], [0.059, 4.704, 18.56], [10.49, 6.366, 22.045], [1.738, 1.441, 23.859], [1.67, 0.924, 18.517], [5.169, 4.932, 20.266], [10.413, 7.282, 18.185], [8.782, 0.775, 18.552], [3.489, 7.838, 23.436], [5.239, 1.442, 23.86], [10.428, 10.176, 18.322], [1.95, 5.762, 16.654], [10.489, 1.115, 22.048], [1.395, 2.583, 19.736], [6.97, 7.346, 18.124], [5.24, 6.692, 23.86], [5.314, 6.198, 18.7], [6.988, 9.087, 21.852], [10.488, 3.839, 21.854], [8.336, 0.363, 15.436], [10.417, 8.695, 19.759], [8.762, 5.951, 18.265], [6.99, 7.837, 23.435], [3.546, 7.174, 18.364], [2.075, 5.01, 20.167], [5.235, 3.882, 23.809], [8.736, 3.884, 23.81], [8.672, 5.233, 16.503], [6.989, 1.115, 22.049], [5.142, 10.194, 19.873], [8.742, 6.691, 23.861], [5.239, 0.001, 22.336], [1.679, 7.725, 20.001], [9.112, 2.436, 19.754], [3.489, 3.838, 21.85], [5.474, 1.076, 18.095], [7.104, 3.487, 19.748], [1.738, 0.002, 22.333], [4.011, 4.558, 18.008], [5.239, 5.252, 22.336], [5.238, 9.132, 23.809], [8.738, 0.003, 22.335], [6.989, 3.837, 21.853], [5.106, 9.997, 16.781], [3.476, 8.772, 19.729], [1.737, 9.132, 23.806], [8.684, 7.702, 19.983], [8.752, 4.876, 20.224], [3.489, 9.086, 21.851], [10.489, 2.588, 23.436], [3.544, 3.482, 19.724], [1.738, 5.252, 22.336], [1.738, 6.692, 23.861], [5.966, 7.383, 15.211], [7.679, 2.16, 13.623], [7.243, 10.077, 18.134], [2.627, 3.174, 15.407], [6.871, 4.81, 18.335], [10.418, 3.65, 19.963], [5.475, 6.105, 14.231], [0.852, 10.21, 10.545], [5.387, 2.394, 16.468], [7.319, 2.134, 18.073], [0.718, 1.655, 16.814], [3.484, 9.631, 16.326], [7.296, 9.509, 13.149], [2.461, 3.316, 12.246], [5.92, 4.528, 14.927], [7.696, 3.189, 15.661], [2.726, 9.696, 17.943], [2.821, 0.396, 15.359], [3.786, 5.656, 14.716], [1.698, 1.723, 15.363], [9.632, 8.094, 14.907], [8.252, 0.537, 13.663], [2.421, 6.648, 15.276], [7.674, 8.638, 15.868]]}, "structure_after_r2SCAN": {"cell_angstrom": [10.5, 10.5, 29.0], "elements": "O O Si O O O O O O O Si O O O Si Si O O Si Si O O Si Si O O Si O Si Si O Si Si Si Si Si O Si Si O Si O Si O O O O O Si O O O O O O Si O O O O O O O Si O O Si O O O O O Hf O O Hf O O O O O Hf Hf Hf O Hf O O O O Hf O O O Hf O O Hf Hf O O O O O O O Hf O O O Hf Hf Hf O O O O O O O O Hf O O O Hf Hf Hf O Hf O Hf O O Hf O O O O Hf Hf Hf O O O O O O Ge Ge O O O O Ge O O O Pr O O O Ge O Ge Ge Pr", "tags": "01011101001011010000100101111100011100000000010100001111011111011111100021121221221111222221221111221121121221112112212122112112122221121122122111111111111111111111111", "positions_angstrom": [[8.918, 8.432, 8.318], [2.891, 0.534, 12.058], [9.775, 1.052, 7.084], [7.323, 10.406, 10.71], [7.229, 7.92, 10.593], [5.105, 1.215, 10.92], [4.837, 8.443, 7.916], [1.126, 8.138, 12.303], [6.283, 1.078, 8.532], [0.777, 1.049, 6.497], [6.827, 9.163, 11.622], [5.702, 6.305, 5.487], [0.522, 1.836, 11.202], [4.889, 6.776, 9.919], [7.134, 6.383, 6.36], [1.776, 1.754, 12.264], [3.78, 4.45, 5.233], [2.109, 9.531, 5.372], [1.842, 8.138, 6.213], [5.511, 2.351, 7.886], [10.27, -0.221, 12.765], [2.535, 3.349, 7.186], [4.111, 5.93, 5.883], [7.832, 3.951, 10.301], [6.579, 3.515, 7.663], [0.983, 5.262, 11.413], [0.666, 1.036, 9.783], [6.397, 4.73, 10.421], [10.779, 9.318, 11.574], [8.71, 7.877, 9.84], [4.159, 5.885, 7.507], [8.142, 3.76, 7.385], [2.794, 3.078, 8.755], [10.905, 7.247, 13.528], [2.412, 4.537, 11.227], [9.907, 5.621, 11.394], [8.94, 2.442, 6.785], [2.239, 0.499, 6.07], [9.228, 8.556, 6.727], [8.087, 7.658, 5.958], [5.133, 6.892, 8.35], [8.111, 5.044, 6.36], [3.501, 2.99, 5.922], [4.367, 2.756, 8.955], [4.866, 2.257, 6.412], [8.888, 4.365, 11.45], [2.849, 6.98, 5.564], [6.038, 6.344, 12.422], [3.508, 9.333, 8.245], [3.264, 0.193, 7.351], [6.653, 6.576, 7.902], [2.259, 8.384, 7.782], [9.452, 8.842, 10.852], [9.674, 6.445, 12.765], [3.727, 7.764, 14.778], [4.153, -0.068, 11.179], [0.204, 7.961, 6.27], [2.376, 4.326, 9.626], [7.455, 2.416, 10.486], [3.842, 5.224, 11.56], [5.189, 9.325, 11.86], [1.154, 1.616, 13.767], [8.663, 4.085, 8.896], [6.537, 1.172, 10.158], [3.624, 9.768, 9.796], [9.444, 6.443, 10.054], [5.306, 5.74, 11.078], [1.95, 1.753, 9.131], [1.565, 6.159, 13.9], [9.102, 10.183, 6.475], [2.8, 1.732, 5.139], [9.939, 0.973, 8.704], [11.491, 7.193, 22.869], [2.743, 9.672, 19.677], [9.645, 9.675, 19.579], [7.99, 1.945, 22.871], [6.32, 1.827, 19.247], [2.743, 3.238, 23.243], [4.49, 0.47, 21.482], [6.331, 7.039, 19.525], [11.489, 8.444, 21.285], [4.491, 1.944, 22.869], [8.017, 8.208, 19.168], [2.647, 5.582, 18.13], [4.373, 1.152, 17.888], [4.856, 3.386, 15.633], [9.741, 0.799, 23.295], [4.49, 5.721, 21.483], [7.992, 5.72, 21.483], [9.739, 8.488, 23.243], [9.741, 4.608, 21.77], [1.059, 4.122, 18.103], [11.492, 5.722, 21.479], [2.74, 0.797, 23.293], [2.575, 0.229, 17.991], [6.24, 4.329, 19.677], [11.464, 6.669, 17.682], [9.767, 0.239, 17.73], [4.491, 7.194, 22.87], [6.24, 0.798, 23.295], [11.394, 9.498, 17.734], [2.821, 5.137, 16.195], [11.49, 0.471, 21.483], [2.382, 1.934, 19.209], [8.017, 6.809, 17.555], [6.241, 6.048, 23.295], [6.332, 5.62, 18.087], [7.99, 8.443, 21.287], [11.49, 3.195, 21.289], [8.97, 0.118, 15.328], [11.399, 8.095, 19.204], [9.799, 5.411, 17.754], [7.992, 7.193, 22.87], [4.539, 6.542, 17.838], [3.068, 4.357, 19.679], [6.236, 3.238, 23.244], [9.737, 3.24, 23.245], [9.715, 4.744, 15.978], [7.991, 0.471, 21.483], [6.108, 9.576, 19.348], [9.743, 6.047, 23.295], [6.24, -0.643, 21.77], [2.688, 7.106, 19.527], [10.07, 1.804, 19.127], [4.49, 3.194, 21.285], [6.37, 0.532, 17.576], [8.044, 2.926, 19.177], [2.739, -0.642, 21.768], [4.85, 3.978, 17.544], [6.24, 4.608, 21.771], [6.24, 8.488, 23.243], [9.739, -0.641, 21.77], [7.99, 3.193, 21.287], [5.812, 9.624, 15.987], [4.509, 8.098, 19.22], [2.739, 8.488, 23.241], [9.684, 7.077, 19.443], [9.654, 4.263, 19.654], [4.491, 8.442, 21.286], [11.491, 1.944, 22.871], [4.484, 2.815, 19.202], [2.74, 4.608, 21.771], [2.739, 6.048, 23.295], [6.424, 6.628, 15.35], [8.268, 1.843, 13.32], [8.085, 9.523, 17.555], [3.287, 2.427, 15.169], [7.834, 4.203, 17.676], [11.398, 2.951, 19.397], [5.97, 5.661, 14.013], [1.036, 10.046, 10.32], [6.14, 1.958, 16.064], [8.2, 1.578, 17.561], [1.018, 1.329, 16.704], [4.18, 9.064, 15.83], [7.601, 9.332, 13.091], [2.515, 3.176, 12.097], [6.502, 4.036, 14.45], [8.379, 2.915, 15.382], [3.73, 8.996, 17.521], [2.852, -0.2, 15.632], [4.28, 5.089, 14.195], [1.984, 1.311, 15.242], [10.242, 8.009, 14.749], [8.782, 0.251, 13.555], [2.998, 6.148, 14.838], [8.082, 8.264, 15.468]]}, "notes_on_the_results": {"known_limit": "Where our DFT code holds a lanthanide's 4f shell in the core, it uses pslibrary's PAW files with an added f projector. That projector was set by agreement with VASP, so a repeat in VASP isn't wholly independent. "}, "run_times": ["melt and quench of 2 cells with the learned potential PET-MAD, 64 runs (167 atoms): 2,354 to 7,652 s each on 4 vCPUs (AMD EPYC, Intel Xeon).", "r²SCAN relaxation in our DFT code, 128 runs (167 atoms): 115 to 1,089 s each on 16 vCPUs (AMD EPYC, Intel Xeon).", "HSE06 single point in our DFT code, 4 runs (167 atoms): 449 to 905 s each on 16 vCPUs (AMD EPYC, Intel Xeon)."]}